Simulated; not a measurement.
{"formula": "PbCuCo2F8", "space_group": "Cmmm", "property": "orbital make-up of the electronic states", "method": {"name": "r²SCAN+U (U = 2.3 eV on Co), with Löwdin's projections of the states", "program": "our DFT code", "known_error": "In our tests on eleven compounds of Cr to Ni, VASP's U, which acts on other orbitals than our DFT code's, gave the d states 1 to 9 points more of the valence edge, in one made the lowest empty state another band's, and moved the d states' centre up by up to 0.4 eV and the anion's p down by up to 0.6 in the five where those were compared, while another choice of orbitals often changes a share by 10 to 60% of itself."}, "notes": ["Our DFT code projects the states on free atoms' orbitals, made orthogonal by Löwdin's method, and our own script averages over energy, so counts and shares are approximate.", "A shell's centre is the mean energy of the middle 80% of its filled states, over all its element's atoms, and its marks are the means around their 10% and 90% points. Its count includes its share of the bonds, so a formally empty shell has one too.", "What a shell has below the lowest energy that is counted, as in the 2s bands of N, O and F, is left out, so its count can be short.", "Energies are from the valence-band top, and states are counted down to −12 eV, or −17 for Pb 6s. A shell may have gaps between its marks, so its centre is a mean and needn't be a level. Weight in a distant band can pull a mark far out, and the centre too.", "The U lowers the filled states of the shell that it acts on and raises the empty ones, so these figures depend on its size.", "The shares of the highest filled and the lowest empty state are means over any states that are degenerate with them. Those within 0.3 eV can differ, since a flatter band nearby can outweigh that state.", "The rest of the states lies in shells that aren't named, such as most elements' outer s, or in no orbital, as between the atoms. Most metals' empty p shells aren't projected on, so their neighbours' counts and shares take in part of that weight.", "These states are calculated without spin–orbit coupling, which would split Pb 6p.", "The remaining notes are on the crystal's structure and ground state.", "r²SCAN+U can choose the wrong magnetic order, or give one to a crystal that really has none."], "caution": "The crystal's structure or ground state is in some doubt; see the notes after the results.", "structure": {"cell": {"a": 6.828, "b": 7.238, "c": 6.633}, "sites": [["Pb", "2a", 0, 0, 0], ["Cu", "2d", 0, 0, 0.5], ["Co", "4l", 0, 0.5, 0.2669], ["F", "4i", 0, 0.3342, 0], ["F", "4j", 0, 0.317, 0.5], ["F", "8o", 0.2026, 0, 0.2949]], "relaxed_in": "r²SCAN+U (U = 2.3 eV on Co)", "starting_structure": "a calculated one from the Alexandria database"}, "values": {"filled_shells": {"Pb 6s": {"electrons_per_atom": 1.9, "centre_eV": -5.1, "lower_mark_eV": -7.8, "upper_mark_eV": -0.8}, "Pb 6p": {"electrons_per_atom": 0.6, "centre_eV": -4.74, "lower_mark_eV": -6.0, "upper_mark_eV": -2.5}, "Cu 3d": {"electrons_per_atom": 9.1, "centre_eV": -1.99, "lower_mark_eV": -5.0, "upper_mark_eV": -0.5}, "Co 3d": {"electrons_per_atom": 7.1, "centre_eV": -2.43, "lower_mark_eV": -5.4, "upper_mark_eV": -0.3}, "F 2p": {"electrons_per_atom": 5.7, "centre_eV": -4.04, "lower_mark_eV": -5.9, "upper_mark_eV": -1.8}}, "shares_within_0.3_eV_of_the_valence_band_top_percent": {"Co 3d": 47, "Cu 3d": 31, "F 2p": 19, "Pb 6s": 1, "the rest": 2}, "shares_within_0.3_eV_of_the_conduction_band_bottom_percent": {"Cu 3d": 74, "F 2p": 20, "Co 3d": 2, "Pb 6p": 1, "the rest": 3}, "shares_of_the_highest_filled_state_percent": {"Cu 3d": 72, "F 2p": 22, "Co 3d": 3, "the rest": 2}, "shares_of_the_lowest_empty_state_percent": {"Cu 3d": 78, "F 2p": 18, "Pb 6p": 1, "the rest": 3}}, "ground_state": {"method": "r²SCAN+U", "program": "our DFT code", "energy_above_hull_meV_per_atom": 85, "magnetic_order": "antiferromagnetic"}, "notes_on_the_results": {"notes": ["The remaining notes are on the crystal's structure and ground state.", "The electrons with a U may settle in several states, and this is the lowest that a search found in this cell.", "The crystal has moments on Cu, which has no U, and in our tests on such compounds the gap in r²SCAN+U was typically a third of HSE06's."]}, "run_times": {"this_property": ["Our DFT code, r²SCAN+U single point with density of states (24 atoms, 4×4×4 k-mesh, 9×9×9 k-mesh for the density of states, spin-polarised): 63 s on 16 vCPUs (Intel Xeon)."]}}